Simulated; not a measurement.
{"formula": "FePS", "space_group": "Pmn2_1", "property": "plasma frequency and Fermi velocity", "method": {"name": "r²SCAN", "program": "The DFT code and BoltzTraP2 26.3.1", "known_error": "In our tests on 28 metals, its plasma frequencies missed the measured ones by 13% in the median and were mostly too high, most of all in the magnets Fe and FeSn, at 1.7 and 2.6 times the measured."}, "notes": ["BoltzTraP2 interpolated the bands from 4945 irreducible k-points. The sums over the Fermi surface are at 300 K, without spin–orbit coupling. The plasma frequency is Drude's, unscreened. All electrons are taken to have one mean free path λ, which isn't calculated. Correlations that make electrons heavier are left out.", "These are the figures of the magnetic order that is given, and can change much with that order.", "The remaining notes are on the crystal's structure and ground state.", "r²SCAN can give a metal moments that are too large, or that the real one lacks, and can choose the wrong order."], "structure": {"cell": {"a": 3.141, "b": 4.658, "c": 5.519}, "sites": [["Fe", "2a", 0, 0.2488, 0], ["P", "2a", 0, 0.4357, 0.3701], ["S", "2a", 0, 0.0713, 0.6217]], "relaxed_in": "r²SCAN", "starting_structure": "a calculated one from the Open Quantum Materials Database"}, "values": {"plasma_frequency_eV": 1.52, "rms_fermi_velocity_1e5_m_per_s": 2.81, "resistivity_times_mean_free_path_1e-16_ohm_m2": 63.2, "lowest_plasma_frequency_eV": 0.93, "highest_plasma_frequency_eV": 1.79, "resistivity_times_mean_free_path_along_best_axis_1e-16_ohm_m2": 47.3, "resistivity_times_mean_free_path_along_worst_axis_1e-16_ohm_m2": 150}, "ground_state": {"method": "r²SCAN", "program": "dft", "energy_above_hull_meV_per_atom": 28, "magnetic_order": "antiferromagnetic"}, "notes_on_the_results": {"notes": ["The plasma frequency is 1.79 eV along b, 1.69 along a and 0.93 along c, with a root mean square of 1.52. On their own k-mesh, these sums have 0.15 states per eV and atom at the Fermi level.", "The resistivity times λ is 47.3 × 10⁻¹⁶ Ω m² along b, 50.9 along a and 150 along c, with a harmonic mean of 63.2.", "The remaining notes are on the crystal's structure and ground state.", "The crystal lies 28 meV per atom above another structure of this formula, one from our own calculations in space group P2_1/c."]}, "run_times": {"this_property": ["r²SCAN single point with band energies, 11 runs (6 atoms, 1,152 k-points, spin-polarised): from 24 s (bands at 237 k-points) to 56 s (bands at 1,236 k-points) on 16 vCPUs (Intel Xeon), summing to 7.4 min.", "BoltzTraP2, band interpolation and Boltzmann transport, 3 runs (6 atoms, 4 bands): from 2 s (237 irreducible k-points) to 12 s (1,786 irreducible k-points) on 4 vCPUs (Intel Xeon), summing to 17 s.", "BoltzTraP2, band interpolation and Boltzmann transport (6 atoms, 4 bands, 4,945 irreducible k-points): 52 s on 32 vCPUs (AMD EPYC).", "Together these used 2.5 vCPU-hours."]}}